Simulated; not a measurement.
{"formula": "MgSiF6", "space_group": "R-3", "property": "Seebeck coefficient against doping and temperature", "of": {"carriers": "holes"}, "method": {"name": "Boltzmann equation at a constant relaxation time, on r²SCAN's bands with spin–orbit coupling", "program": "The DFT code and BoltzTraP2 26.3.1", "known_error": "In our only tests with gaps over 1 eV in r²SCAN, on three oxides and TiCoSb, whose gaps reach 2.2 eV, it fell short of all 14 measured coefficients, typically by a third."}, "notes": ["BoltzTraP2 interpolated the bands from 128 k-points that symmetry leaves distinct, and misses further points near the edges by about 1 meV.", "Each mass is that of one parabolic band with as many holes and the same conductivity or Seebeck coefficient.", "The values without an axis are for grains of all orientations side by side.", "While one sign of carrier conducts, the coefficient depends on how the relaxation time changes with energy, and not on its length. The second set of values has scattering in proportion to the density of states, which in doped crystals missed measurements by more, nearly always falling short, and sometimes had the wrong sign.", "Doping only moves the Fermi level in the static crystal's bands, which is crude at 10²¹ per cm³. Phonon drag and polarons are left out, and whether the crystal can be so doped or so heated isn't calculated.", "The remaining notes are on the crystal's structure and ground state.", "The gap of a halide in r²SCAN is typically 25 to 35% too narrow, by our tests."], "caution": "Some of these results are doubtful; see the notes after them.", "values": {"net_doping_per_cm3": [1e+18, 1e+19, 1e+20, 1e+21], "seebeck_coefficient_microvolt_per_K": {"300 K": [856, 658, 460, 267], "600 K": [912, 714, 515, 317], "900 K": [935, 737, 538, 339]}, "seebeck_coefficient_with_scattering_by_density_of_states_microvolt_per_K": {"300 K": [772, 574, 378, 196], "600 K": [878, 680, 482, 287], "900 K": [920, 722, 523, 326]}, "seebeck_coefficient_by_axis_microvolt_per_K": {"a": {"300 K": [876, 677, 479, 284], "600 K": [921, 723, 524, 325], "900 K": [940, 743, 544, 345]}, "c": {"300 K": [833, 635, 437, 244], "600 K": [898, 700, 501, 303], "900 K": [925, 727, 528, 330]}}, "conductivity_over_relaxation_time_1e18_per_ohm_m_s": {"300 K": [0.0026, 0.026, 0.26, 2.6], "600 K": [0.002, 0.02, 0.2, 2.0], "900 K": [0.0016, 0.016, 0.16, 1.5]}, "conductivity_over_relaxation_time_by_axis_1e18_per_ohm_m_s": {"a": {"300 K": [0.0021, 0.021, 0.21, 2.2], "600 K": [0.0018, 0.018, 0.18, 1.8], "900 K": [0.0015, 0.015, 0.15, 1.5]}, "c": {"300 K": [0.0036, 0.036, 0.36, 3.4], "600 K": [0.0024, 0.024, 0.24, 2.3], "900 K": [0.0018, 0.018, 0.18, 1.7]}}, "fermi_level_below_the_valence_band_top_eV": {"300 K": [-0.19, -0.13, -0.07, 0.0], "600 K": [-0.44, -0.32, -0.2, -0.08], "900 K": [-0.7, -0.53, -0.35, -0.17]}, "conductivity_mass_in_electron_masses": {"300 K": [11, 11, 11, 11], "600 K": [14, 14, 14, 14], "900 K": [18, 18, 18, 18]}, "seebeck_mass_in_electron_masses": {"300 K": [17, 17, 17, 17], "600 K": [13, 13, 13, 13], "900 K": [10, 10, 10, 10]}, "highest_power_factor_over_relaxation_time_1e10_W_per_m_K2_s": {"300 K": 18, "600 K": 20, "900 K": 18}, "doping_at_that_power_factor_per_cm3": {"300 K": 1e+21, "600 K": 1e+21, "900 K": 1e+21}, "seebeck_coefficient_at_that_power_factor_microvolt_per_K": {"300 K": 267, "600 K": 317, "900 K": 339}, "gap_of_these_bands_eV": 8.94}, "structure": {"cell": {"a": 4.945, "c": 12.714}, "sites": [["Mg", "3a", 0, 0, 0], ["Si", "3b", 0, 0, 0.5], ["F", "18f", 0.0287, 0.4235, 0.2434]], "relaxed_in": "r²SCAN", "starting_structure": "a calculated one, made by putting other elements into a structure from the Materials Project or the Crystallography Open Database and relaxing it with the learned potential PET-OMat"}, "ground_state": {"method": "r²SCAN", "program": "dft", "energy_above_hull_meV_per_atom": 0, "magnetic_order": "none"}, "notes_on_the_results": {"notes": ["The holes are so heavy that they may hop rather than move in bands, which the calculation assumes.", "The bands have a gap of 8.94 eV, against a gap of 8.95 eV without spin–orbit coupling.", "Within 0.3 eV of their top, the valence bands have maxima at Γ (one valley), at Γ (one valley, 0.02 eV lower) and at a point near k = (0.25, 0.22, 0) (one valley, 0.25 eV lower). Here k is in the reciprocal axes of the conventional cell. Valleys with a barrier of under 15 meV between them count as one.", "The highest power factor is sought among the dopings of 10¹⁷ to 10²¹ per cm³ that give the coefficient the carriers' own sign, and leave the Fermi level within 0.5 eV of the gap. At 300, 600 and 900 K it is still rising at one of those limits."]}, "run_times": {"this_property": ["r²SCAN+SOC single point with band energies, 3 runs (8 atoms, 100 k-points): from 7 s (bands at 27 k-points) to 10 s (bands at 74 k-points) on 16 vCPUs (Intel Xeon), summing to 26 s.", "BoltzTraP2, band interpolation and Boltzmann transport (8 atoms, 10 bands, 128 irreducible k-points): 10 s on 4 vCPUs (AMD EPYC).", "BoltzTraP2, band interpolation and search for valleys (8 atoms, 10 bands, 128 irreducible k-points): 4 s on 4 vCPUs (AMD EPYC).", "Together these used 7.9 vCPU-minutes."]}}